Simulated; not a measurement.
{"material": "amorphous SiO₂/largely crystalline HfO₂ with an oxide layer of 50% Nb and 50% Tb", "family": "dipole layers between amorphous silica and largely crystalline hafnia", "design": {"dopant": "Nb", "codopant": "Tb", "share": 50}, "added_cations_1e14_per_cm2": {"Nb": 3.63, "Tb": 3.63}, "method": "Learned potentials made this structure. NEP89 quenched the two films, and PET-MAD relaxed them, and then, with every mass set to 25 u, melted the middle of the stack at 5000 K, held it at 3200 K for 4.5 ps, cooled it to 1400 K in 9 ps and then to 100 K, and relaxed it. r²SCAN in our DFT code at 500 eV (PAW, Γ point, dipole correction) then relaxed it for up to 12 steps, towards 0.12 eV/Å. Atoms tagged 0 stayed where the potentials put them, and those tagged 2 moved as one body. The undoped stacks' and crystalline oxides' values were calculated beforehand in our DFT code, with the same PAW files. A threshold shift is the vacuum step of a blank, which is the same stack with a layer of HfO₂, less this stack's. The learned potential is poor for open 4f shells, so it melted Y in place of Tb, and only the DFT relaxation tells the two apart. There Tb is trivalent, with its 4f electrons held in the core, so their levels are left out of the gap.", "check_against_measurements": "This method missed its check: for six elements, differences between mean shifts were 0.32 V off, where 0.25 was allowed and predicting no change gives 0.44. That supports a large change's direction, and not its size. The other quantities are unchecked. No measured shift was compared for Nb. No measured shift was compared for Tb.", "limits": "There is no silicon channel, gate metal or fixed charge, and the layer was put at the interface by hand. The potentials have no explicit long-range electrostatics. PET-MAD's energies favour large dipoles more than r²SCAN's do, so it probably exaggerates differences between layers. The slab's free faces can set its gap. The melt's height is fixed by an assumed volume for each oxide, which the added thickness mostly repeats.", "note": "This is one small glass. Its step scatters from glass to glass by 0.6 to 1.2 V, depending on the layer, so only the mean of many is a prediction. A state's shares are as our DFT code divides it among the atoms, and another division would give other shares.", "caution": "Some of these results are doubtful; see the notes after them.", "zero_of_the_shifts": "The blank only adds HfO₂ to HfO₂, which should shift nothing, yet its vacuum step lies 0.26 ± 0.05 V from that of the stack with no layer, for an unknown cause. So the zero of these shifts is unsure by about that much, and those from the blank were mostly more negative than the measured ones. This layer's mean shift is negative from the blank and positive from the stack with no layer, so the calculation doesn't show which way it moves a threshold.", "threshold_shift_of_all_cells_V": {"mean": -0.138, "standard_error": 0.072, "cells": 128, "mean_from_the_stack_with_no_layer": 0.127}, "r2SCAN": {"vacuum_step_hafnia_less_silica_eV": -1.133, "slab_gap_eV": 3.462, "highest_filled_state_shares": {"Si": 0.01, "O": 0.94, "Hf": 0.03, "Nb": 0.0, "Tb": 0.01}, "lowest_empty_state_shares": {"Si": 0.0, "O": 0.3, "Hf": 0.05, "Nb": 0.63, "Tb": 0.02}, "threshold_shift_V": -0.468, "largest_force_left_eV_per_angstrom": 0.114, "dopants": {"Nb": {"effective_coordination_number": 4.8, "oxygen_bond_angstrom": 1.945, "share_of_its_oxygens_on_Si": 0.05, "share_of_its_oxygens_on_Hf": 0.71}, "Tb": {"effective_coordination_number": 5.99, "oxygen_bond_angstrom": 2.305, "share_of_its_oxygens_on_Si": 0.53, "share_of_its_oxygens_on_Hf": 0.32}}, "Si_O_Si_bridges": 44, "oxygens_on_one_Si": 8, "O_O_bonds": 0}, "structure_from_the_learned_potentials": {"cell_angstrom": [10.5, 10.5, 29.0], "elements": "Si Si Si Si O Si O O O O O O O O Si O Si O O O O Si Si O Si O Si Si O Si O Si O O Si O O Si Si O Si O O O Si O Si O O O O O O O O Si O O O Si O O O O O O Si O O O Si O O O O Hf Hf Hf O O Hf O Hf O Hf O O Hf O O Hf Hf O O Hf Hf O O Hf Hf O O O O Hf O O Hf O Hf O O Hf O O O O O O O Hf O O O O Hf Hf O O O O O Hf Hf O O O O O O O O Hf Hf O O O Nb O Tb O Tb O Nb Tb Nb O Nb O O O O O O Tb O O O", "tags": "101101010100101010011001100100000010100100011100110111110010110101011110122222222111122111122121111111221112212121212212111211212211122212122222111111111111111111111111", "positions_angstrom": [[3.941, 1.362, 10.69], [0.029, 0.477, 6.023], [5.752, 3.013, 11.945], [1.368, 0.94, 9.635], [0.359, 4.674, 5.383], [10.056, 3.397, 10.337], [9.82, 3.483, 7.406], [9.291, 8.3, 11.9], [0.684, 6.24, 7.593], [4.709, 1.721, 12.077], [0.181, 1.954, 5.371], [3.672, 9.9, 7.675], [0.087, 7.155, 9.991], [10.15, 7.222, 5.394], [4.836, 3.729, 9.329], [7.643, 7.976, 5.472], [10.387, 5.95, 8.956], [6.54, 6.491, 7.27], [8.519, 3.264, 5.103], [4.757, 0.231, 9.826], [1.468, 8.093, 12.069], [5.299, 6.483, 8.282], [2.772, 0.63, 7.073], [9.991, 4.05, 14.233], [9.013, 9.868, 11.587], [7.267, 3.893, 7.325], [9.726, 9.904, 8.544], [4.183, 5.563, 13.379], [4.418, 3.445, 7.774], [9.18, 8.419, 5.899], [9.658, 9.838, 5.223], [4.358, 3.107, 6.204], [4.987, 6.878, 5.192], [2.139, 1.494, 8.301], [9.424, 4.933, 12.997], [1.559, 10.446, 6.231], [3.406, 9.517, 12.926], [0.732, 6.16, 5.963], [6.57, 6.749, 5.682], [5.265, 8.06, 8.808], [3.713, 6.039, 5.854], [9.44, 8.628, 7.518], [3.912, 6.239, 7.458], [6.036, 3.185, 10.332], [4.243, 9.294, 9.152], [3.862, 6.869, 12.437], [8.556, 4.02, 8.28], [9.779, 0.637, 7.467], [4.411, 7.997, 19.557], [10.464, 6.042, 12.462], [2.232, 6.563, 5.462], [0.322, 2.024, 10.148], [5.21, 5.329, 9.413], [10.322, 0.201, 12.1], [8.61, 3.167, 9.613], [0.092, 7.397, 11.603], [7.074, 5.351, 5.032], [8.817, 5.601, 8.603], [9.55, 3.719, 11.828], [9.993, 3.36, 5.794], [0.43, 4.613, 9.735], [2.429, 0.755, 10.882], [3.708, 4.437, 5.506], [0.724, 10.002, 9.23], [3.584, 1.677, 6.115], [4.458, 7.822, 16.554], [7.146, 3.866, 5.7], [3.642, 2.858, 10.045], [3.362, 8.592, 10.349], [8.785, 9.995, 9.903], [3.107, 8.274, 11.96], [5.812, 2.971, 5.47], [3.154, 0.493, 18.026], [0.742, 6.637, 23.915], [7.745, 6.637, 23.908], [4.244, 0.018, 22.438], [5.994, 2.683, 23.538], [7.744, 0.02, 22.439], [5.994, 4.153, 22.146], [9.496, 6.682, 21.953], [9.493, 2.682, 23.545], [9.607, 8.284, 18.316], [4.264, 9.282, 17.952], [6.808, 8.253, 15.038], [9.252, 1.836, 19.841], [5.995, 6.681, 21.952], [9.495, 4.154, 22.154], [4.213, 4.185, 18.883], [0.561, 10.34, 16.977], [4.24, 5.617, 20.386], [7.787, 9.416, 18.646], [7.745, 5.268, 22.435], [7.74, 3.83, 23.966], [0.784, 5.51, 20.275], [0.744, 5.27, 22.441], [7.823, 4.402, 18.248], [2.726, 2.957, 18.138], [0.744, 8.0, 20.165], [0.944, 4.272, 18.338], [2.588, 1.551, 19.754], [9.063, 2.683, 17.65], [0.938, 4.001, 16.447], [2.491, 1.434, 21.956], [2.493, 9.406, 22.154], [5.838, 1.456, 19.814], [0.608, 2.7, 19.644], [0.995, 0.157, 20.11], [0.742, 0.02, 22.441], [5.996, 1.43, 21.955], [6.094, 6.822, 19.82], [2.49, 6.685, 21.957], [8.07, 10.137, 16.52], [4.244, 5.269, 22.437], [5.905, 5.236, 18.506], [4.246, 6.635, 23.911], [7.54, 2.874, 19.71], [9.493, 9.405, 22.149], [4.245, 3.828, 23.964], [4.181, 0.293, 20.353], [5.995, 9.403, 22.148], [1.52, 3.573, 14.596], [7.769, 8.058, 20.152], [7.816, 5.51, 20.179], [0.743, 1.388, 23.916], [7.677, 0.343, 20.324], [9.574, 6.81, 19.855], [2.494, 2.682, 23.541], [10.356, 0.956, 14.898], [7.742, 9.079, 23.966], [0.741, 9.08, 23.966], [7.277, 5.306, 16.423], [7.942, 5.363, 13.287], [2.511, 6.971, 19.848], [2.493, 7.933, 23.542], [4.245, 9.077, 23.965], [0.744, 3.83, 23.968], [2.6, 5.516, 18.422], [7.744, 1.388, 23.915], [9.593, 5.345, 18.341], [4.243, 1.386, 23.91], [2.494, 4.155, 22.152], [9.493, 1.434, 21.959], [5.994, 7.931, 23.538], [9.493, 7.932, 23.539], [7.022, 2.673, 12.849], [1.175, 2.372, 13.055], [2.821, 4.917, 13.94], [6.083, 7.017, 16.096], [2.559, 1.865, 15.306], [6.795, 4.073, 14.63], [4.894, 0.182, 16.024], [6.745, 10.449, 14.666], [4.185, 2.835, 20.332], [4.051, 1.797, 16.488], [9.252, 1.894, 13.225], [0.656, 9.445, 18.59], [7.97, 1.817, 15.188], [9.345, 1.037, 16.49], [5.324, 2.528, 18.076], [5.965, 10.321, 18.513], [5.026, 2.974, 15.503], [9.357, 0.327, 18.563], [2.291, 8.483, 18.283], [5.228, 5.877, 14.633], [1.686, 0.38, 13.404], [6.69, 7.736, 17.893], [7.876, 10.455, 12.614], [5.066, 4.369, 12.603]]}, "structure_after_r2SCAN": {"cell_angstrom": [10.5, 10.5, 29.0], "elements": "Si Si Si Si O Si O O O O O O O O Si O Si O O O O Si Si O Si O Si Si O Si O Si O O Si O O Si Si O Si O O O Si O Si O O O O O O O O Si O O O Si O O O O O O Si O O O Si O O O O Hf Hf Hf O O Hf O Hf O Hf O O Hf O O Hf Hf O O Hf Hf O O Hf Hf O O O O Hf O O Hf O Hf O O Hf O O O O O O O Hf O O O O Hf Hf O O O O O Hf Hf O O O O O O O O Hf Hf O O O Nb O Tb O Tb O Nb Tb Nb O Nb O O O O O O Tb O O O", "tags": "101101010100101010011001100100000010100100011100110111110010110101011110122222222111122111122121111111221112212121212212111211212211122212122222111111111111111111111111", "positions_angstrom": [[3.999, 1.349, 10.639], [0.029, 0.477, 6.023], [5.884, 2.957, 11.779], [1.39, 0.901, 9.627], [0.359, 4.674, 5.383], [10.119, 3.376, 10.258], [9.82, 3.483, 7.406], [9.388, 8.224, 11.885], [0.684, 6.24, 7.593], [4.826, 1.69, 11.993], [0.181, 1.954, 5.371], [3.672, 9.9, 7.675], [0.175, 7.098, 10.003], [10.15, 7.222, 5.394], [4.843, 3.73, 9.302], [7.643, 7.976, 5.472], [10.403, 5.929, 8.946], [6.54, 6.491, 7.27], [8.519, 3.264, 5.103], [4.811, 0.22, 9.775], [1.588, 8.081, 12.055], [5.299, 6.483, 8.282], [2.772, 0.63, 7.073], [10.053, 3.962, 14.115], [9.092, 9.775, 11.536], [7.267, 3.893, 7.325], [9.726, 9.904, 8.544], [4.341, 5.499, 13.198], [4.418, 3.445, 7.774], [9.18, 8.419, 5.899], [9.658, 9.838, 5.223], [4.358, 3.107, 6.204], [4.987, 6.878, 5.192], [2.139, 1.494, 8.301], [9.526, 4.931, 12.927], [1.559, 10.446, 6.231], [3.581, 9.467, 12.831], [0.732, 6.16, 5.963], [6.57, 6.749, 5.682], [5.304, 8.065, 8.779], [3.713, 6.039, 5.854], [9.44, 8.628, 7.518], [3.912, 6.239, 7.458], [6.098, 3.104, 10.156], [4.278, 9.29, 9.114], [4.005, 6.821, 12.286], [8.556, 4.02, 8.28], [9.779, 0.637, 7.467], [4.645, 7.926, 19.238], [10.635, 6.019, 12.495], [2.232, 6.563, 5.462], [0.321, 1.965, 10.137], [5.206, 5.329, 9.416], [10.423, 0.086, 11.997], [8.648, 3.137, 9.587], [0.216, 7.358, 11.609], [7.074, 5.351, 5.032], [8.817, 5.601, 8.603], [9.645, 3.771, 11.727], [9.993, 3.36, 5.794], [0.492, 4.566, 9.628], [2.494, 0.717, 10.834], [3.708, 4.437, 5.506], [0.735, 9.976, 9.208], [3.584, 1.677, 6.115], [4.724, 7.787, 16.294], [7.146, 3.866, 5.7], [3.667, 2.867, 10.056], [3.378, 8.576, 10.274], [8.79, 9.935, 9.883], [3.232, 8.233, 11.885], [5.812, 2.971, 5.47], [3.233, 0.398, 17.734], [0.978, 6.562, 23.574], [7.981, 6.562, 23.567], [4.481, -0.057, 22.096], [6.23, 2.608, 23.197], [7.98, -0.055, 22.098], [6.23, 4.078, 21.804], [9.732, 6.607, 21.611], [9.729, 2.607, 23.203], [9.842, 8.237, 18.009], [4.457, 9.257, 17.657], [7.033, 8.175, 14.753], [9.476, 1.775, 19.529], [6.231, 6.606, 21.611], [9.731, 4.079, 21.813], [4.448, 4.116, 18.557], [0.713, 10.172, 16.594], [4.473, 5.542, 20.049], [8.029, 9.343, 18.338], [7.981, 5.193, 22.094], [7.976, 3.755, 23.624], [1.025, 5.442, 19.947], [0.981, 5.195, 22.099], [8.074, 4.355, 17.964], [2.96, 2.873, 17.792], [0.987, 7.931, 19.826], [1.164, 4.218, 18.056], [2.798, 1.485, 19.445], [9.304, 2.642, 17.389], [1.162, 3.978, 16.174], [2.727, 1.359, 21.614], [2.729, 9.331, 21.813], [6.074, 1.382, 19.475], [0.85, 2.628, 19.338], [1.214, 0.08, 19.785], [0.978, -0.055, 22.1], [6.232, 1.356, 21.614], [6.319, 6.756, 19.491], [2.726, 6.61, 21.616], [8.264, 10.05, 16.247], [4.48, 5.194, 22.095], [6.129, 5.16, 18.181], [4.482, 6.56, 23.569], [7.753, 2.804, 19.4], [9.729, 9.33, 21.808], [4.481, 3.753, 23.622], [4.406, 0.212, 19.995], [6.231, 9.328, 21.807], [1.635, 3.521, 14.322], [8.005, 7.987, 19.853], [8.051, 5.439, 19.842], [0.98, 1.313, 23.574], [7.923, 0.277, 19.988], [9.809, 6.769, 19.527], [2.73, 2.607, 23.2], [10.541, 1.03, 14.693], [7.979, 9.004, 23.624], [0.977, 9.005, 23.625], [7.522, 5.239, 16.156], [8.049, 5.394, 13.161], [2.755, 6.897, 19.508], [2.729, 7.858, 23.201], [4.481, 9.002, 23.623], [0.98, 3.756, 23.627], [2.839, 5.433, 18.098], [7.98, 1.313, 23.573], [9.84, 5.307, 18.026], [4.479, 1.311, 23.568], [2.73, 4.08, 21.81], [9.73, 1.358, 21.617], [6.23, 7.856, 23.197], [9.729, 7.857, 23.197], [7.191, 2.627, 12.614], [1.262, 2.332, 12.793], [2.974, 4.837, 13.712], [6.325, 6.949, 15.824], [2.672, 1.811, 15.015], [6.952, 3.97, 14.436], [4.972, 0.104, 15.822], [6.842, 10.386, 14.491], [4.412, 2.765, 19.999], [4.139, 1.756, 16.232], [9.376, 1.858, 13.006], [0.916, 9.376, 18.247], [8.097, 1.76, 14.998], [9.513, 0.983, 16.239], [5.535, 2.422, 17.751], [6.197, 10.231, 18.203], [5.132, 2.879, 15.205], [9.607, 0.276, 18.245], [2.522, 8.372, 17.94], [5.377, 5.786, 14.455], [1.814, 0.32, 13.267], [6.97, 7.638, 17.604], [7.958, 10.406, 12.507], [5.234, 4.336, 12.405]]}, "notes_on_the_results": {"known_limit": "Where our DFT code holds a lanthanide's 4f shell in the core, it uses pslibrary's PAW files with an added f projector. That projector was set by agreement with VASP, so a repeat in VASP isn't wholly independent. "}, "run_times": ["melt and quench of 2 cells with the learned potential PET-MAD, 64 runs (168 atoms): 2,110 to 5,756 s each on 4 vCPUs (AMD EPYC, Intel Xeon).", "r²SCAN relaxation in our DFT code, 128 runs (168 atoms): 141 to 1,227 s each on 16 vCPUs (AMD EPYC, Intel Xeon).", "HSE06 single point in our DFT code, 4 runs (168 atoms): 643 to 1,823 s each on 16 vCPUs (AMD EPYC, Intel Xeon)."]}